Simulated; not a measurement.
{"material": "amorphous Be₀.₈Al₀.₂O₁.₁ on InGaAs₂", "family": "amorphous insulators on silicon, germanium and other cubic channels", "design": {"channel": "InGaAs2", "host": "Be", "guest": "Al", "share": 0.2, "nitrogen": 0}, "what": "one periodic stack of amorphous Be₀.₈Al₀.₂O₁.₁ and InGaAs₂(001), with two interfaces", "formula": "Al18Be72Ga24In24As40O111", "method": "A stack is periodic, with two abrupt interfaces on InGaAs₂(001), and has no native oxide, interlayer, hydrogen or fixed charge. Both of the channel's faces end in Ga and In. The insulator has just enough extra anions to take the electrons of the faces' cut bonds. The channel is an unstrained, ordered cell of eight atoms, and not a random alloy. The insulator was melted and quenched between the faces by the learned potential PET-MAD, with every mass set to 25 u, under restraints that keep the channel whole, its back bonds free of anions, the anions apart and the film unpolarised. Then r²SCAN relaxed it for up to about eight steps at one k-point, with the channel's inner planes held, and lined up the two sides by the potentials at their atoms. The insulator's edges are medians over 6 cells of the glass alone, which PET-MAD quenched and r²SCAN relaxed. They are from PBE0 with 1/ε∞ of exact exchange, in one snapshot of PET-MAD's zero-point and 300 K vibrations. The channel's edges are HSE06's at r²SCAN's lattice, with the valence edge raised as spin–orbit coupling raises r²SCAN's. The code is our DFT code, but for the channel's lattice and spin–orbit shift and the glass's ε∞, which are VASP's.", "check_against_measurements": {"summary": "This method failed its check, against internal photoemission from one group on 12 channels and photoemission from seven groups on silicon. Between channels, a change in the insulator's conduction edge over the channel's valence edge was 0.68 eV off (root mean square), where 0.5 was allowed and predicting no change gives 0.70. A change of insulator was 0.69 eV off for electrons, against 0.64, and 0.87 for holes, against 0.92. Without silica, both were about twice as far off as predicting no change. Against internal photoemission, the conduction edges of insulators other than silica lay 0.5 eV too low on silicon, on average, and 0.5 eV too high on germanium. Barriers for holes were 0.7 eV too high on average, and Al₂O₃'s and HfO₂'s on silicon 0.9 to 2.3 eV too high. Nine of the alloy channels weren't compared, SiGe among them. The channel's gap, which the barrier for electrons subtracts, is unchecked, as are the density, the permittivity and the bonds.", "properties": {}}, "caveats": ["The potential feels no long-range field, and it sets where the ions near the interface end up, and so the interface's dipole. Melting eight pairs again in r²SCAN moved their mean barriers by up to 0.7 eV, and the standard errors leave that out.", "A stack has a gap if r²SCAN gives it over 0.3 eV at its one k-point. The others are averaged in, and the mean is unsound if they are the majority.", "By our own rule, a cell is partly crystallised if its cations' strongest Bragg peak is over half a perfect crystal's. Glassy ones have 0.15 to 0.4 of it, and some lie between.", "The hybrid's gaps of these glasses can miss those of real films by about 2 eV either way. Silica's is 9.9 eV against a measured 8.9 (Afanas'ev and Stesmans, 2000)."], "this_stack": {"electron_barrier_ev": 3.339, "hole_barrier_ev": 4.14, "r2scan_gap_at_one_k_point_ev": 1.483}, "mean_of_all_stacks": {"electron_barrier_ev": 3.796, "hole_barrier_ev": 3.685, "percent_with_a_gap": 100.0}, "partly_crystallised": false, "strongest_bragg_peak_of_the_cations": 0.099, "mean_atom_of_the_channel_faces": {"bonds_to_insulator_anions": 2.25, "bonds_to_insulator_cations": 0.562, "bonds_along_the_face": 0.0, "share_with_under_four_bonds": 0.0}, "largest_force_left_ev_angstrom": 0.074, "quench_ps": 13.8, "structure_from_learned_potential": {"lattice_angstrom": [[11.782, 0.0, 0.0], [0.0, 11.782, 0.0], [0.0, 0.0, 31.264]], "sites_fractional": [["Ga", 0.0405, 0.0343, 0.4691], ["In", 0.2623, 0.2494, 0.47], ["Ga", 0.9874, 0.473, 0.4601], ["In", 0.2814, 0.8008, 0.4843], ["Ga", 0.5494, 0.0161, 0.4632], ["In", 0.7576, 0.2676, 0.4806], ["Ga", 0.5211, 0.5164, 0.4691], ["In", 0.7554, 0.7445, 0.4795], ["As", 0.1297, 0.3703, 0.4194], ["As", 0.4017, 0.1273, 0.4248], ["As", 0.1302, 0.8803, 0.4263], ["As", 0.3828, 0.6407, 0.4292], ["As", 0.6255, 0.378, 0.4251], ["As", 0.8911, 0.1371, 0.429], ["As", 0.639, 0.8691, 0.4223], ["As", 0.888, 0.6298, 0.4254], ["Ga", 0.0031, 0.2493, 0.3766], ["In", 0.2568, 0.0046, 0.377], ["Ga", 0.0075, 0.7555, 0.3784], ["In", 0.2591, 0.5128, 0.3777], ["Ga", 0.5076, 0.2563, 0.377], ["In", 0.7638, 0.01, 0.3778], ["Ga", 0.5021, 0.7498, 0.3785], ["In", 0.7539, 0.5051, 0.3768], ["As", 0.1151, 0.125, 0.3297], ["As", 0.385, 0.375, 0.3297], ["As", 0.1151, 0.625, 0.3297], ["As", 0.385, 0.875, 0.3297], ["As", 0.6151, 0.125, 0.3297], ["As", 0.885, 0.375, 0.3297], ["As", 0.6151, 0.625, 0.3297], ["As", 0.885, 0.875, 0.3297], ["Ga", 0.0, 0.0, 0.2826], ["In", 0.25, 0.25, 0.2826], ["Ga", 0.0, 0.5, 0.2826], ["In", 0.25, 0.75, 0.2826], ["Ga", 0.5, 0.0, 0.2826], ["In", 0.75, 0.25, 0.2826], ["Ga", 0.5, 0.5, 0.2826], ["In", 0.75, 0.75, 0.2826], ["As", 0.1151, 0.375, 0.2355], ["As", 0.385, 0.125, 0.2355], ["As", 0.1151, 0.875, 0.2355], ["As", 0.385, 0.625, 0.2355], ["As", 0.6151, 0.375, 0.2355], ["As", 0.885, 0.125, 0.2355], ["As", 0.6151, 0.875, 0.2355], ["As", 0.885, 0.625, 0.2355], ["Ga", 0.0, 0.25, 0.1884], ["In", 0.25, 0.0, 0.1884], ["Ga", 0.0, 0.75, 0.1884], ["In", 0.25, 0.5, 0.1884], ["Ga", 0.5, 0.25, 0.1884], ["In", 0.75, 0.0, 0.1884], ["Ga", 0.5, 0.75, 0.1884], ["In", 0.75, 0.5, 0.1884], ["As", 0.1151, 0.125, 0.1413], ["As", 0.385, 0.375, 0.1413], ["As", 0.1151, 0.625, 0.1413], ["As", 0.385, 0.875, 0.1413], ["As", 0.6151, 0.125, 0.1413], ["As", 0.885, 0.375, 0.1413], ["As", 0.6151, 0.625, 0.1413], ["As", 0.885, 0.875, 0.1413], ["Ga", 0.0013, 0.9985, 0.0958], ["In", 0.2441, 0.2565, 0.0908], ["Ga", 0.9982, 0.4975, 0.0911], ["In", 0.2502, 0.7462, 0.0925], ["Ga", 0.5094, 0.9905, 0.0976], ["In", 0.7537, 0.249, 0.0923], ["Ga", 0.5008, 0.5043, 0.0938], ["In", 0.7487, 0.748, 0.092], ["As", 0.1003, 0.3681, 0.039], ["As", 0.401, 0.1222, 0.0572], ["As", 0.1108, 0.8754, 0.0494], ["As", 0.3845, 0.6199, 0.0416], ["As", 0.6267, 0.3892, 0.0462], ["As", 0.8939, 0.1188, 0.0445], ["As", 0.6243, 0.887, 0.0443], ["As", 0.885, 0.6251, 0.0438], ["Ga", 0.0233, 0.1961, 0.9882], ["In", 0.2568, 0.0088, 0.0143], ["Ga", 0.9956, 0.7609, 0.9985], ["In", 0.268, 0.4624, 0.997], ["Ga", 0.4911, 0.2667, 0.0125], ["In", 0.7776, 0.9972, 0.9918], ["Ga", 0.4724, 0.7901, 0.0059], ["In", 0.7716, 0.4906, 0.9922], ["Be", 0.3577, 0.2514, 0.6717], ["Be", 0.7327, 0.2124, 0.5925], ["O", 0.1602, 0.5574, 0.8886], ["Be", 0.418, 0.6876, 0.9118], ["O", 0.4161, 0.7348, 0.7379], ["Al", 0.1932, 0.9254, 0.8783], ["Be", 0.7254, 0.0893, 0.7922], ["O", 0.2969, 0.72, 0.9254], ["O", 0.0439, 0.1973, 0.6419], ["O", 0.9426, 0.8155, 0.8212], ["Be", 0.8696, 0.7301, 0.7889], ["O", 0.3234, 0.1649, 0.9205], ["O", 0.8781, 0.5086, 0.6984], ["O", 0.6691, 0.7393, 0.5495], ["O", 0.017, 0.8528, 0.5926], ["Be", 0.4858, 0.6341, 0.7487], ["O", 0.6811, 0.3418, 0.8217], ["Be", 0.9112, 0.0744, 0.8098], ["Be", 0.8086, 0.8201, 0.7133], ["Be", 0.785, 0.7385, 0.6312], ["Be", 0.5906, 0.3957, 0.5573], ["O", 0.4813, 0.1166, 0.5644], ["O", 0.0801, 0.6732, 0.9642], ["Be", 0.351, 0.8418, 0.9385], ["Be", 0.4833, 0.2013, 0.6031], ["Be", 0.5471, 0.9723, 0.8238], ["Al", 0.2972, 0.497, 0.8903], ["O", 0.2439, 0.253, 0.6967], ["O", 0.5365, 0.8751, 0.7886], ["Be", 0.9352, 0.5859, 0.5825], ["Be", 0.3251, 0.8157, 0.6282], ["Be", 0.1661, 0.2342, 0.5509], ["O", 0.7983, 0.0053, 0.8174], ["O", 0.7142, 0.9103, 0.9405], ["Be", 0.1063, 0.7508, 0.592], ["O", 0.0422, 0.8812, 0.678], ["Al", 0.7747, 0.8776, 0.8488], ["Be", 0.1086, 0.5995, 0.5352], ["Al", 0.1509, 0.6869, 0.9168], ["O", 0.863, 0.3661, 0.9575], ["Be", 0.9843, 0.8405, 0.8672], ["Be", 0.8346, 0.2373, 0.9377], ["Be", 0.5367, 0.1568, 0.8399], ["O", 0.4611, 0.9311, 0.6978], ["O", 0.8065, 0.1828, 0.7733], ["Be", 0.1696, 0.0337, 0.534], ["O", 0.0111, 0.1947, 0.7226], ["O", 0.1042, 0.8063, 0.8856], ["O", 0.8953, 0.3756, 0.494], ["Be", 0.6229, 0.5302, 0.7453], ["O", 0.5168, 0.0327, 0.929], ["Al", 0.8932, 0.1738, 0.6593], ["O", 0.2023, 0.0248, 0.6508], ["O", 0.2863, 0.954, 0.5249], ["O", 0.6249, 0.9171, 0.861], ["Be", 0.717, 0.274, 0.8607], ["O", 0.8351, 0.6668, 0.589], ["Be", 0.6736, 0.6643, 0.8116], ["O", 0.5697, 0.2959, 0.7541], ["O", 0.644, 0.6125, 0.8549], ["O", 0.3861, 0.9466, 0.6109], ["O", 0.3215, 0.5189, 0.574], ["O", 0.611, 0.2099, 0.632], ["Al", 0.7456, 0.3233, 0.7724], ["Al", 0.4081, 0.5066, 0.6744], ["Be", 0.3961, 0.3777, 0.8298], ["O", 0.8334, 0.2974, 0.8836], ["O", 0.4279, 0.7322, 0.5379], ["O", 0.9834, 0.014, 0.7736], ["Al", 0.099, 0.295, 0.6904], ["Be", 0.9572, 0.8889, 0.7791], ["O", 0.2069, 0.6739, 0.52], ["Be", 0.6116, 0.1102, 0.6641], ["Be", 0.6489, 0.829, 0.7696], ["Be", 0.7388, 0.9885, 0.6178], ["Be", 0.7049, 0.6358, 0.5801], ["O", 0.4567, 0.78, 0.6465], ["O", 0.8569, 0.0302, 0.6494], ["Al", 0.5848, 0.9043, 0.9149], ["O", 0.1748, 0.9756, 0.8263], ["Be", 0.0598, 0.0916, 0.747], ["Be", 0.5275, 0.5488, 0.853], ["O", 0.2417, 0.752, 0.5985], ["O", 0.0569, 0.4853, 0.8112], ["O", 0.7521, 0.5436, 0.9258], ["O", 0.9555, 0.1704, 0.9314], ["O", 0.1231, 0.0509, 0.8983], ["Al", 0.5999, 0.159, 0.93], ["O", 0.0736, 0.6573, 0.6904], ["O", 0.4925, 0.4597, 0.8184], ["Be", 0.2756, 0.1632, 0.7316], ["Al", 0.9839, 0.3281, 0.6066], ["Be", 0.7749, 0.418, 0.5714], ["O", 0.6691, 0.4206, 0.6575], ["O", 0.0507, 0.9656, 0.5225], ["Be", 0.2315, 0.9902, 0.7827], ["O", 0.1493, 0.1321, 0.4952], ["O", 0.7393, 0.7784, 0.803], ["O", 0.985, 0.1312, 0.8484], ["O", 0.897, 0.8567, 0.972], ["O", 0.3209, 0.9362, 0.9053], ["Be", 0.167, 0.91, 0.6711], ["O", 0.7216, 0.0799, 0.5792], ["Be", 0.3982, 0.0527, 0.9032], ["O", 0.9127, 0.7991, 0.7446], ["O", 0.6898, 0.8657, 0.7241], ["O", 0.6482, 0.122, 0.4909], ["Be", 0.0656, 0.4712, 0.8634], ["O", 0.8988, 0.3719, 0.7681], ["Al", 0.9287, 0.8947, 0.6376], ["O", 0.448, 0.2585, 0.8246], ["Al", 0.3119, 0.6591, 0.5611], ["Be", 0.7907, 0.794, 0.5637], ["O", 0.7343, 0.1582, 0.9546], ["O", 0.0493, 0.4042, 0.65], ["Be", 0.354, 0.1652, 0.8372], ["Be", 0.5715, 0.3366, 0.6412], ["O", 0.4944, 0.3415, 0.5918], ["Be", 0.848, 0.5027, 0.7486], ["O", 0.3428, 0.3015, 0.0005], ["Be", 0.2035, 0.1208, 0.9301], ["Be", 0.5378, 0.6833, 0.6377], ["O", 0.7888, 0.8666, 0.6064], ["O", 0.8281, 0.2764, 0.6958], ["Be", 0.9704, 0.2479, 0.8769], ["O", 0.7935, 0.7608, 0.8896], ["Al", 0.4099, 0.9812, 0.5541], ["O", 0.904, 0.4516, 0.5774], ["O", 0.2848, 0.5751, 0.6818], ["O", 0.3533, 0.8767, 0.9868], ["Al", 0.8516, 0.4406, 0.9071], ["O", 0.0524, 0.5034, 0.5122], ["Be", 0.4254, 0.8384, 0.7689], ["Be", 0.542, 0.1551, 0.7492], ["O", 0.1789, 0.1169, 0.5764], ["Be", 0.8326, 0.8529, 0.9269], ["O", 0.6676, 0.6694, 0.6323], ["O", 0.1882, 0.0828, 0.7512], ["O", 0.8503, 0.252, 0.6126], ["O", 0.6125, 0.0931, 0.7125], ["Be", 0.1321, 0.1092, 0.6222], ["O", 0.427, 0.5807, 0.884], ["O", 0.5324, 0.9521, 0.5206], ["O", 0.4946, 0.7864, 0.9325], ["Be", 0.1891, 0.3056, 0.8537], ["O", 0.3837, 0.1671, 0.6362], ["O", 0.4487, 0.3527, 0.6774], ["Al", 0.0261, 0.5125, 0.6896], ["Be", 0.609, 0.9598, 0.702], ["Be", 0.554, 0.3434, 0.8049], ["O", 0.1582, 0.1231, 0.9767], ["O", 0.6048, 0.64, 0.7698], ["O", 0.7057, 0.31, 0.5529], ["Be", 0.1274, 0.0971, 0.8456], ["O", 0.5098, 0.2597, 0.9534], ["Be", 0.3948, 0.8052, 0.6952], ["O", 0.5935, 0.0962, 0.7975], ["O", 0.9113, 0.9365, 0.8903], ["Be", 0.9744, 0.8807, 0.5446], ["Be", 0.0289, 0.4165, 0.7719], ["Be", 0.9839, 0.4008, 0.5333], ["O", 0.7202, 0.4505, 0.7415], ["Be", 0.7791, 0.4074, 0.6883], ["O", 0.9334, 0.518, 0.8715], ["Be", 0.5535, 0.7115, 0.526], ["Be", 0.7324, 0.6435, 0.8919], ["O", 0.6249, 0.193, 0.876], ["O", 0.2612, 0.8108, 0.6771], ["O", 0.0727, 0.3336, 0.8741], ["Be", 0.6339, 0.5277, 0.6311], ["O", 0.4364, 0.0646, 0.8509], ["O", 0.224, 0.1879, 0.8369], ["O", 0.8631, 0.7753, 0.6705], ["Be", 0.3186, 0.0542, 0.6305], ["Be", 0.5129, 0.3737, 0.7213], ["Be", 0.9901, 0.7659, 0.6977], ["O", 0.6716, 0.5035, 0.5786], ["O", 0.3165, 0.4118, 0.9349], ["O", 0.4975, 0.5105, 0.7255], ["O", 0.0874, 0.4155, 0.7278], ["O", 0.0569, 0.3072, 0.5584], ["Al", 0.6128, 0.0729, 0.5421], ["Al", 0.3828, 0.3982, 0.5551], ["Be", 0.3678, 0.2798, 0.9476], ["O", 0.2829, 0.2986, 0.5342], ["O", 0.3346, 0.9296, 0.7652], ["O", 0.865, 0.8274, 0.5246], ["Be", 0.9407, 0.5383, 0.8222], ["Be", 0.2071, 0.6759, 0.683], ["O", 0.2823, 0.3987, 0.8485], ["Be", 0.4001, 0.0043, 0.7325], ["O", 0.617, 0.98, 0.6468], ["O", 0.4997, 0.4296, 0.5193], ["O", 0.0556, 0.6335, 0.5788], ["Be", 0.4931, 0.9172, 0.6459], ["O", 0.404, 0.1347, 0.7372], ["Be", 0.8976, 0.2492, 0.7389], ["O", 0.8647, 0.5949, 0.7873], ["O", 0.6007, 0.6421, 0.4866], ["O", 0.5015, 0.5592, 0.6371], ["Be", 0.9809, 0.0575, 0.8972]]}, "structure_after_r2scan": {"lattice_angstrom": [[11.782, 0.0, 0.0], [0.0, 11.782, 0.0], [0.0, 0.0, 31.264]], "sites_fractional": [["Ga", 0.0294, 0.0334, 0.4688], ["In", 0.2504, 0.2468, 0.4708], ["Ga", 0.9768, 0.4703, 0.4594], ["In", 0.2698, 0.8006, 0.4845], ["Ga", 0.5381, 0.0164, 0.4635], ["In", 0.745, 0.2669, 0.4785], ["Ga", 0.5098, 0.5177, 0.4695], ["In", 0.7441, 0.7429, 0.4783], ["As", 0.122, 0.3689, 0.4196], ["As", 0.3941, 0.1296, 0.4252], ["As", 0.1225, 0.8803, 0.4262], ["As", 0.3751, 0.6419, 0.429], ["As", 0.6159, 0.3802, 0.4248], ["As", 0.8828, 0.1366, 0.4284], ["As", 0.6291, 0.8693, 0.4227], ["As", 0.8829, 0.6311, 0.4255], ["Ga", 0.9991, 0.2466, 0.3763], ["In", 0.2539, 0.0024, 0.3774], ["Ga", 0.0049, 0.7539, 0.378], ["In", 0.2553, 0.5096, 0.378], ["Ga", 0.5043, 0.2548, 0.3768], ["In", 0.7589, 0.006, 0.378], ["Ga", 0.4979, 0.7474, 0.3782], ["In", 0.7513, 0.5034, 0.3771], ["As", 0.1151, 0.125, 0.3297], ["As", 0.385, 0.375, 0.3297], ["As", 0.1151, 0.625, 0.3297], ["As", 0.385, 0.875, 0.3297], ["As", 0.6151, 0.125, 0.3297], ["As", 0.885, 0.375, 0.3297], ["As", 0.6151, 0.625, 0.3297], ["As", 0.885, 0.875, 0.3297], ["Ga", 0.0, 0.0, 0.2826], ["In", 0.25, 0.25, 0.2826], ["Ga", 0.0, 0.5, 0.2826], ["In", 0.25, 0.75, 0.2826], ["Ga", 0.5, 0.0, 0.2826], ["In", 0.75, 0.25, 0.2826], ["Ga", 0.5, 0.5, 0.2826], ["In", 0.75, 0.75, 0.2826], ["As", 0.1151, 0.375, 0.2355], ["As", 0.385, 0.125, 0.2355], ["As", 0.1151, 0.875, 0.2355], ["As", 0.385, 0.625, 0.2355], ["As", 0.6151, 0.375, 0.2355], ["As", 0.885, 0.125, 0.2355], ["As", 0.6151, 0.875, 0.2355], ["As", 0.885, 0.625, 0.2355], ["Ga", 0.0, 0.25, 0.1884], ["In", 0.25, 0.0, 0.1884], ["Ga", 0.0, 0.75, 0.1884], ["In", 0.25, 0.5, 0.1884], ["Ga", 0.5, 0.25, 0.1884], ["In", 0.75, 0.0, 0.1884], ["Ga", 0.5, 0.75, 0.1884], ["In", 0.75, 0.5, 0.1884], ["As", 0.1151, 0.125, 0.1413], ["As", 0.385, 0.375, 0.1413], ["As", 0.1151, 0.625, 0.1413], ["As", 0.385, 0.875, 0.1413], ["As", 0.6151, 0.125, 0.1413], ["As", 0.885, 0.375, 0.1413], ["As", 0.6151, 0.625, 0.1413], ["As", 0.885, 0.875, 0.1413], ["Ga", 0.0002, 0.9974, 0.0965], ["In", 0.2423, 0.258, 0.0908], ["Ga", 0.9954, 0.498, 0.091], ["In", 0.2495, 0.7461, 0.0922], ["Ga", 0.5067, 0.9927, 0.0971], ["In", 0.7503, 0.2518, 0.0927], ["Ga", 0.4984, 0.5052, 0.0936], ["In", 0.7466, 0.7498, 0.0921], ["As", 0.092, 0.3649, 0.0396], ["As", 0.3963, 0.1223, 0.0561], ["As", 0.1028, 0.8704, 0.0496], ["As", 0.3799, 0.6176, 0.0407], ["As", 0.619, 0.3875, 0.0459], ["As", 0.8843, 0.1133, 0.0478], ["As", 0.6168, 0.8839, 0.0442], ["As", 0.8782, 0.6232, 0.0439], ["Ga", 0.0139, 0.1868, 0.9931], ["In", 0.2493, 0.0053, 0.0164], ["Ga", 0.9807, 0.7615, 0.998], ["In", 0.2545, 0.4649, 0.9966], ["Ga", 0.48, 0.2694, 0.011], ["In", 0.7643, 0.9976, 0.9932], ["Ga", 0.4649, 0.7869, 0.0048], ["In", 0.7564, 0.4944, 0.992], ["Be", 0.3301, 0.2566, 0.6716], ["Be", 0.7342, 0.2135, 0.5845], ["O", 0.1414, 0.5647, 0.8859], ["Be", 0.4023, 0.6914, 0.911], ["O", 0.3905, 0.7364, 0.7382], ["Al", 0.1743, 0.9322, 0.8806], ["Be", 0.7046, 0.0914, 0.7924], ["O", 0.2808, 0.7229, 0.9248], ["O", 0.0237, 0.1999, 0.6435], ["O", 0.9251, 0.8166, 0.8213], ["Be", 0.8448, 0.7385, 0.7898], ["O", 0.3082, 0.1714, 0.9211], ["O", 0.8541, 0.5132, 0.6998], ["O", 0.6467, 0.7416, 0.5522], ["O", 0.997, 0.8555, 0.5933], ["Be", 0.4631, 0.638, 0.7492], ["O", 0.6587, 0.3434, 0.8225], ["Be", 0.8978, 0.0654, 0.8145], ["Be", 0.784, 0.8194, 0.7139], ["Be", 0.7638, 0.7396, 0.632], ["Be", 0.5726, 0.3962, 0.5574], ["O", 0.4623, 0.1185, 0.5659], ["O", 0.0649, 0.6741, 0.9635], ["Be", 0.3339, 0.8433, 0.94], ["Be", 0.4604, 0.2016, 0.6057], ["Be", 0.5233, 0.9727, 0.8237], ["Al", 0.279, 0.5044, 0.8888], ["O", 0.2198, 0.2567, 0.6988], ["O", 0.5099, 0.8737, 0.7891], ["Be", 0.9159, 0.5886, 0.5821], ["Be", 0.3032, 0.8174, 0.6278], ["Be", 0.1486, 0.2324, 0.551], ["O", 0.778, 0.0103, 0.8199], ["O", 0.6999, 0.9204, 0.9393], ["Be", 0.0869, 0.7537, 0.5913], ["O", 0.019, 0.8834, 0.679], ["Al", 0.744, 0.8795, 0.8483], ["Be", 0.091, 0.6009, 0.5342], ["Al", 0.1339, 0.6913, 0.916], ["O", 0.842, 0.3669, 0.9564], ["Be", 0.9661, 0.8463, 0.8674], ["Be", 0.822, 0.2338, 0.9458], ["Be", 0.5198, 0.1574, 0.8418], ["O", 0.4356, 0.932, 0.6982], ["O", 0.7757, 0.1874, 0.7706], ["Be", 0.1517, 0.032, 0.5348], ["O", 0.9873, 0.1981, 0.7249], ["O", 0.0867, 0.8119, 0.8861], ["O", 0.8831, 0.3731, 0.493], ["Be", 0.5986, 0.5362, 0.7432], ["O", 0.4998, 0.0366, 0.931], ["Al", 0.8716, 0.1764, 0.659], ["O", 0.1793, 0.0257, 0.6519], ["O", 0.2684, 0.9543, 0.5258], ["O", 0.599, 0.919, 0.8613], ["Be", 0.7015, 0.2746, 0.8603], ["O", 0.8152, 0.6682, 0.5902], ["Be", 0.6781, 0.6517, 0.8081], ["O", 0.5451, 0.2972, 0.755], ["O", 0.6325, 0.6116, 0.8528], ["O", 0.3641, 0.9497, 0.6115], ["O", 0.3023, 0.5181, 0.5737], ["O", 0.5719, 0.2076, 0.6381], ["Al", 0.7149, 0.3252, 0.7718], ["Al", 0.3841, 0.5096, 0.6746], ["Be", 0.3779, 0.384, 0.8294], ["O", 0.8215, 0.3039, 0.8789], ["O", 0.4101, 0.7297, 0.5363], ["O", 0.9629, 0.0134, 0.7751], ["Al", 0.0746, 0.2974, 0.6924], ["Be", 0.9394, 0.8878, 0.779], ["O", 0.1903, 0.6732, 0.5188], ["Be", 0.5861, 0.1082, 0.6673], ["Be", 0.6181, 0.8147, 0.7696], ["Be", 0.7172, 0.9913, 0.6191], ["Be", 0.6846, 0.6378, 0.5813], ["O", 0.4346, 0.7813, 0.6465], ["O", 0.835, 0.0329, 0.6497], ["Al", 0.5676, 0.9088, 0.916], ["O", 0.1562, 0.9827, 0.8287], ["Be", 0.0369, 0.0952, 0.7489], ["Be", 0.5128, 0.5543, 0.8513], ["O", 0.2226, 0.7532, 0.5973], ["O", 0.0231, 0.5074, 0.8082], ["O", 0.7335, 0.5472, 0.9259], ["O", 0.9347, 0.1601, 0.9403], ["O", 0.1064, 0.0602, 0.9003], ["Al", 0.5858, 0.1615, 0.931], ["O", 0.0502, 0.66, 0.6903], ["O", 0.4741, 0.4648, 0.8171], ["Be", 0.2532, 0.1669, 0.7334], ["Al", 0.9685, 0.3312, 0.6069], ["Be", 0.7575, 0.4229, 0.5708], ["O", 0.6486, 0.4205, 0.6567], ["O", 0.0331, 0.9642, 0.5223], ["Be", 0.2087, 0.995, 0.7844], ["O", 0.1346, 0.1324, 0.4961], ["O", 0.7175, 0.7838, 0.8031], ["O", 0.9693, 0.1392, 0.8476], ["O", 0.8793, 0.8564, 0.9724], ["O", 0.3005, 0.9422, 0.9091], ["Be", 0.144, 0.9116, 0.6719], ["O", 0.7025, 0.0844, 0.5796], ["Be", 0.3816, 0.0569, 0.9053], ["O", 0.8897, 0.7993, 0.7451], ["O", 0.6634, 0.8593, 0.7244], ["O", 0.6345, 0.1235, 0.4918], ["Be", 0.0433, 0.4857, 0.8599], ["O", 0.8705, 0.3775, 0.7691], ["Al", 0.9072, 0.8975, 0.6381], ["O", 0.4307, 0.2637, 0.828], ["Al", 0.2937, 0.6582, 0.5604], ["Be", 0.7683, 0.7966, 0.5642], ["O", 0.7155, 0.1624, 0.959], ["O", 0.0274, 0.4078, 0.6509], ["Be", 0.3358, 0.1715, 0.8412], ["Be", 0.5503, 0.3359, 0.6415], ["O", 0.4781, 0.3436, 0.5921], ["Be", 0.8178, 0.5032, 0.749], ["O", 0.3322, 0.3066, 0.9993], ["Be", 0.1907, 0.1237, 0.9324], ["Be", 0.5167, 0.6845, 0.6383], ["O", 0.7682, 0.8693, 0.6069], ["O", 0.8093, 0.2809, 0.6944], ["Be", 0.9475, 0.2647, 0.8645], ["O", 0.7741, 0.7678, 0.8892], ["Al", 0.3911, 0.9847, 0.5547], ["O", 0.8866, 0.4541, 0.5766], ["O", 0.2604, 0.5776, 0.6809], ["O", 0.3421, 0.8718, 0.9887], ["Al", 0.8305, 0.4414, 0.9064], ["O", 0.0383, 0.5017, 0.512], ["Be", 0.3983, 0.8394, 0.7694], ["Be", 0.5186, 0.1541, 0.7507], ["O", 0.157, 0.1154, 0.5773], ["Be", 0.8177, 0.8606, 0.9261], ["O", 0.6471, 0.6692, 0.6338], ["O", 0.165, 0.0884, 0.7535], ["O", 0.8363, 0.2527, 0.6111], ["O", 0.5897, 0.0878, 0.7153], ["Be", 0.1101, 0.1106, 0.6233], ["O", 0.4106, 0.5867, 0.8821], ["O", 0.5142, 0.9553, 0.5211], ["O", 0.4798, 0.7883, 0.9327], ["Be", 0.1705, 0.3152, 0.851], ["O", 0.3511, 0.1736, 0.6353], ["O", 0.4202, 0.3571, 0.679], ["Al", 0.0025, 0.5155, 0.6903], ["Be", 0.5863, 0.9562, 0.7037], ["Be", 0.5329, 0.3458, 0.8062], ["O", 0.1492, 0.1186, 0.9793], ["O", 0.5878, 0.6488, 0.7671], ["O", 0.6926, 0.3128, 0.5519], ["Be", 0.1101, 0.105, 0.8476], ["O", 0.4969, 0.2674, 0.9517], ["Be", 0.3706, 0.8062, 0.6953], ["O", 0.5715, 0.0963, 0.7989], ["O", 0.9011, 0.9433, 0.8923], ["Be", 0.9549, 0.8816, 0.545], ["Be", 0.999, 0.4255, 0.7721], ["Be", 0.9687, 0.4008, 0.533], ["O", 0.6926, 0.4523, 0.7409], ["Be", 0.7576, 0.4088, 0.6873], ["O", 0.9102, 0.5261, 0.872], ["Be", 0.5378, 0.712, 0.5261], ["Be", 0.7152, 0.6471, 0.8913], ["O", 0.613, 0.1907, 0.8768], ["O", 0.2377, 0.8119, 0.6765], ["O", 0.0507, 0.3465, 0.8666], ["Be", 0.6115, 0.5278, 0.6311], ["O", 0.4162, 0.0682, 0.853], ["O", 0.2066, 0.1952, 0.8383], ["O", 0.8407, 0.7775, 0.6711], ["Be", 0.2933, 0.0572, 0.6302], ["Be", 0.4848, 0.3757, 0.7227], ["Be", 0.9671, 0.7675, 0.6976], ["O", 0.6528, 0.5052, 0.5786], ["O", 0.2983, 0.4179, 0.9333], ["O", 0.473, 0.5146, 0.726], ["O", 0.0611, 0.419, 0.729], ["O", 0.0404, 0.3077, 0.5589], ["Al", 0.5927, 0.0762, 0.5427], ["Al", 0.3656, 0.3979, 0.5552], ["Be", 0.3544, 0.2864, 0.9467], ["O", 0.2669, 0.2959, 0.5353], ["O", 0.3081, 0.931, 0.7655], ["O", 0.8445, 0.8284, 0.5254], ["Be", 0.9065, 0.5482, 0.8233], ["Be", 0.1839, 0.6785, 0.6827], ["O", 0.263, 0.4084, 0.8461], ["Be", 0.375, 0.0053, 0.7329], ["O", 0.5949, 0.9795, 0.6479], ["O", 0.4833, 0.4292, 0.5193], ["O", 0.0353, 0.6378, 0.5771], ["Be", 0.4703, 0.9189, 0.6466], ["O", 0.3811, 0.1352, 0.7386], ["Be", 0.871, 0.2506, 0.7393], ["O", 0.8173, 0.6005, 0.7906], ["O", 0.592, 0.6416, 0.4878], ["O", 0.4801, 0.5606, 0.6377], ["Be", 0.9654, 0.0633, 0.9035]]}, "definitions": "The barrier for holes is the channel's valence edge less the insulator's, and that for electrons is the insulator's conduction edge less the channel's. By our own rule, the glass's valence edge passes over one filled level for every 20 anions, which in oxides usually puts it 0.2 to 0.7 eV under the highest, and with nitrogen can put it further. Its conduction edge passes over up to as many empty levels that are spread over fewer than ten atoms.", "run_times": ["r²SCAN and HSE06 on the channel's crystal in our DFT code (8 atoms): 279 s on 16 vCPUs (AMD EPYC).", "melt, quench and vibrations of the glass with PET-MAD, 6 runs (147 atoms): 2,526 to 6,368 s each on 4 vCPUs (AMD EPYC).", "r²SCAN relaxation of the glass in our DFT code, 6 runs (147 atoms): 114 to 233 s each on 16 vCPUs (AMD EPYC).", "levels of the glass in our DFT code, once with HSE06 and twice with dielectric-dependent PBE0, 6 runs (147 atoms): 139 to 283 s each on 16 vCPUs (AMD EPYC, Intel Xeon).", "melt and quench of the insulator on the channel with PET-MAD, 10 runs (289 atoms): 816 to 2,009 s each on 16 vCPUs (AMD EPYC, Intel Xeon).", "r²SCAN relaxation of the stack in our DFT code, 10 runs (289 atoms): 295 to 456 s each on 16 vCPUs (Intel Xeon)."]}